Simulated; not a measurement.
{"formula": "GdBiSe3", "space_group": "R3m", "property": "band gap", "method": {"name": "HSE06, without phonons or spin–orbit coupling, but for the values that name the coupling", "program": "dft", "known_error": "In our tests on 56 compounds of Tl, Pb or Bi, HSE06 without spin–orbit coupling missed the measured gap by 0.5 eV on average, and was usually too wide."}, "notes": ["Whether the gap is direct is judged in the zone of the magnetic cell, which is 4 times as large as the crystal's primitive cell and folds its bands.", "That is with the moments along c, and is only an estimate, since a magnet's band edges may be other states in the two methods.", "The remaining notes are on the crystal's structure and ground state.", "r²SCAN+rVV10 can choose the wrong magnetic order, or give one to a crystal that really has none."], "caution": "The crystal's structure or ground state is in some doubt; see the notes after the results.", "structure": {"cell": {"a": 4.152, "c": 29.1}, "sites": [["Gd", "3a", 0, 0, 0], ["Bi", "3a", 0, 0, 0.201], ["Se", "3a", 0, 0, 0.3819], ["Se", "3a", 0, 0, 0.6041], ["Se", "3a", 0, 0, 0.8156]], "relaxed_in": "r²SCAN+rVV10", "starting_structure": "a calculated one, made by putting other elements into a structure from the Materials Project or the Crystallography Open Database and relaxing it with the learned potential PET-OMat"}, "values": {"band_gap_eV": 1.59, "gap_type": "direct", "least_direct_gap_eV": 1.59, "band_gap_with_spin_orbit_eV": 0.94}, "ground_state": {"method": "r²SCAN+rVV10", "program": "dft", "energy_above_hull_meV_per_atom": 54, "band_gap_eV": 1.36, "band_gap_with_spin_orbit_eV": 0.71, "magnetic_order": "antiferromagnetic"}, "notes_on_the_results": {"notes": ["The gap with spin–orbit coupling is HSE06's, less the 0.65 eV that the coupling takes from the gap in r²SCAN+rVV10 on this structure.", "The remaining notes are on the crystal's structure and ground state.", "The ground state's band edges weren't searched for again with spin–orbit coupling, so its gap with that may be too wide."]}, "run_times": {"this_property": ["HSE06 single point with band energies (20 atoms, 15 k-points, bands at 3 k-points, spin-polarised): 94 s on 32 vCPUs (Intel Xeon).", "PBEsol+U single point (20 atoms, 6 k-points, spin-polarised): 47 s on 4 vCPUs (AMD EPYC 7R43).", "HSE06 single point (20 atoms, 15 k-points, spin-polarised): 6.0 min on 16 vCPUs (AMD EPYC).", "Together these used 2.5 vCPU-hours."]}}